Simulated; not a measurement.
{"formula": "HfGe2", "space_group": "Cmcm", "property": "orbital make-up of the electronic states", "method": {"name": "r²SCAN, with Löwdin's projections of the states", "program": "our DFT code", "known_error": "In our tests on 61 crystals, our DFT code and VASP agreed within 0.05 eV on a centre and 1 point on a share nine times in ten, but another choice of orbitals often changes a share by 10 to 60% of itself, and typically moves a centre by 0.1 eV, or by 0.3 for an early metal's d and 0.7 for a metal's p."}, "notes": ["Our DFT code projects the states on free atoms' orbitals, made orthogonal by Löwdin's method, and our own script averages over energy, so counts and shares are approximate.", "A shell's centre is the mean energy of the middle 80% of its filled states, over all its element's atoms, and its marks are the means around their 10% and 90% points. Its count includes its share of the bonds, so a formally empty shell has one too.", "Energies are from the Fermi level, and states are counted down to −17 eV. A shell may have gaps between its marks, so its centre is a mean and needn't be a level. Weight in a distant band can pull a mark far out, and the centre too.", "Densities of states are of both spins, and are converged to about 5%, except beside narrow peaks and in dips. Those at the Fermi level are averaged over about 0.1 eV, so beside a steep edge they take in its tail.", "The rest of the states lies in shells that aren't named, such as most elements' outer s, or in no orbital, as between the atoms. Most metals' empty p shells aren't projected on, so their neighbours' counts and shares take in part of that weight.", "These states are calculated without spin–orbit coupling, which would split Hf 5d."], "structure": {"cell": {"a": 3.788, "b": 15.047, "c": 3.746}, "sites": [["Hf", "4c", 0, 0.1065, 0.25], ["Ge", "4c", 0, 0.4409, 0.25], ["Ge", "4c", 0, 0.7498, 0.25]], "relaxed_in": "r²SCAN", "starting_structure": "a measured one from the Crystallography Open Database"}, "values": {"filled_shells": {"Hf 5d": {"electrons_per_atom": 3.2, "centre_eV": -3.3, "lower_mark_eV": -8.7, "upper_mark_eV": -1.0}, "Ge 4s": {"electrons_per_atom": 1.3, "centre_eV": -9.3, "lower_mark_eV": -12.3, "upper_mark_eV": -4.2}, "Ge 4p": {"electrons_per_atom": 2.7, "centre_eV": -4.13, "lower_mark_eV": -9.3, "upper_mark_eV": -1.6}}, "states_at_the_fermi_level_per_eV_per_atom": 0.26, "mean_states_per_eV_per_atom_in_ranges_from_the_fermi_level": {"−1.5 to 0 eV": 0.24, "−0.3 to 0 eV": 0.16, "0 to 0.3 eV": 0.37, "0 to 1.5 eV": 0.42}, "shares_at_the_fermi_level_percent": {"Hf 5d": 45, "Ge 4p": 37, "Ge 4s": 14, "the rest": 5}, "states_at_the_fermi_level_per_eV_per_atom_of_its_element": {"Hf 5d": 0.35, "Ge 4s": 0.054, "Ge 4p": 0.14}}, "ground_state": {"method": "r²SCAN", "program": "our DFT code", "energy_above_hull_meV_per_atom": 0, "magnetic_order": "none"}, "notes_on_the_results": {"notes": ["Within 1.5 eV of the Fermi level the density of states, per eV and atom and averaged over about 0.1 eV, is highest (0.59) at the upper end of that range. Within 1.5 eV of the Fermi level it is lowest (0.11) at −0.25 eV."]}, "run_times": {"this_property": ["Our DFT code, r²SCAN single point with density of states (6 atoms, 10×10×10 k-mesh, 18×18×18 k-mesh for the density of states): 23 s on 16 vCPUs (AMD EPYC)."]}}